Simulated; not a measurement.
{"formula": "Ca8In2Ga", "space_group": "C2/m", "property": "relaxed structure and formation energy", "method": {"name": "r²SCAN", "program": "dft", "known_error": "On alloys and other crystals with few anions or none in our tests, it missed measured formation enthalpies by 0.05 eV per atom and volumes by 1.5% on average. Its competing phases and elements may have used any of our builds. Put on one zero, their energies agreed within 0.13 meV per atom in nine of ten, but about one magnetic run in fifty ended in another state."}, "notes": ["A learned potential took the relaxation's first steps, and DFT finished it. No distortion of lower symmetry was looked for, except any that an order of spins or orbitals brings, so the crystal may be unstable against one.", "The hull is built from a list of measured and predicted phases of these elements, in the same method. Most of those were relaxed by a learned potential and then loosely by DFT, which in a few left the potential's cell as it was.", "The states at the Fermi level are averaged over about 0.1 eV.", "A label such as Ca1 counts that element's sites, in the structure's order.", "The formation energy is relative to fcc Ca, tetragonal In and α-Ga.", "Our list of phases has no other structure of this formula, so none was compared."], "caution": "Some of these results are doubtful; see the notes after them.", "values": {"formation_energy_eV_per_atom": -0.395, "energy_above_hull_meV_per_atom": 3, "cohesive_energy_eV_per_atom": 2.6, "band_gap_eV": 0.0, "states_at_fermi_level_per_eV_per_atom": 0.27, "unenhanced_sommerfeld_coefficient_mJ_per_K2_per_mol_of_atoms": 0.63, "density_g_per_cm3": 2.87, "volume_Å3_per_atom": 32.59, "magnetic_order": "ferromagnetic", "kind_of_order_is_decided_in_this_method": false, "net_moment_μB_per_formula_unit": 0.88, "dimensions_of_bonding": 3, "is_polar": false, "nearest_neighbours_Å": {"Ca–Ga": 3.11, "Ca–In": 3.2}, "neighbours": {"Ca1": "1 Ga at 3.11 Å, 2 In at 3.38 Å and 6 Ca at 3.56 to 3.74 Å", "Ca2": "1 Ga at 3.16 Å, 3 In (1 at 3.26 and 2 at 3.41 Å) and 6 Ca at 3.61 to 3.66 Å", "Ca3": "3 In (1 at 3.20 and 2 at 3.51 Å) and 10 Ca at 3.59 to 4.10 Å", "Ca4": "1 In at 3.24 Å, 2 Ga at 3.25 Å and 8 Ca at 3.55 to 4.10 Å", "In": "9 Ca at 3.20 to 3.51 Å", "Ga": "8 Ca (2 at 3.11, 2 at 3.16 and 4 at 3.25 Å) [cube]"}, "lowest_mixture_of_other_formulas": [{"formula": "Ca8In3", "space_group": "P-1", "share_of_atoms": 0.667, "formation_energy_eV_per_atom": -0.423, "structure_is_from": "the Materials Project"}, {"formula": "Ca28Ga11", "space_group": "Imm2", "share_of_atoms": 0.322, "formation_energy_eV_per_atom": -0.362, "structure_is_from": "the Materials Project"}, {"formula": "Ca", "share_of_atoms": 0.011}], "energy_above_that_mixture_meV_per_atom": 3}, "structure": {"cell": {"a": 18.834, "b": 5.45, "c": 7.46, "beta": 110.54}, "sites": [["Ca", "4i", 0.0974, 0, 0.4345], ["Ca", "4i", 0.1602, 0, 0.9511], ["Ca", "4i", 0.2968, 0, 0.7067], ["Ca", "4i", 0.4774, 0, 0.2119], ["In", "4i", 0.322, 0, 0.3048], ["Ga", "2a", 0, 0, 0]], "relaxed_in": "r²SCAN", "before_relaxation": {"source": "a calculated one from the Alexandria database", "space_group": "C2/m", "cell": {"a": 18.764, "b": 5.48, "c": 7.522, "beta": 110.79}, "sites": [["Ca", "4i", 0.0975, 0, 0.4363], ["Ca", "4i", 0.1608, 0, 0.9503], ["Ca", "4i", 0.2991, 0, 0.7096], ["Ca", "4i", 0.4778, 0, 0.2136], ["In", "4i", 0.3221, 0, 0.3067], ["Ga", "2a", 0, 0, 0]]}}, "notes_on_the_results": {"notes": ["The relaxed crystal is itself among the listed phases, one from Alexandria.", "The magnetic order is undecided, since no order with opposed spins was tried. DFT often gives a metal weak moments that the real one lacks, so this one's may not be real."]}, "run_times": {"relaxation_and_ground_state": ["The learned potential PET-MAD, first guess at the structure, which DFT may not use (11 atoms): 11 s on 4 vCPUs (AMD EPYC).", "r²SCAN single point, 2 runs (11 atoms): 15 s (120 k-points, light settings) and 19 s (24 k-points, spin-polarised) on 4 vCPUs (AMD EPYC).", "r²SCAN single point, 4 runs (11 atoms): from 10 s (243 k-points) to 34 s (243 k-points, spin-polarised) on 16 vCPUs (AMD EPYC), summing to 73 s.", "r²SCAN relaxation (11 atoms, 135 k-points, spin-polarised, 5 steps): 37 s on 16 vCPUs (AMD EPYC).", "r²SCAN single point with band energies, 2 runs (11 atoms, 243 k-points, spin-polarised): 29 s (bands at 32 k-points) and 45 s (bands at 164 k-points) on 16 vCPUs (AMD EPYC).", "Together these used 52 vCPU-minutes."]}}